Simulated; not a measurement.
{"formula": "Sc6AsS4", "space_group": "Cmcm", "property": "band gap", "method": {"name": "HSE06, without phonons or spin–orbit coupling", "program": "dft", "known_error": "In our tests HSE06 closed several narrow gaps, of up to 0.3 eV, and an optical one of 0.75 eV. A zero can also be false where the real crystal has a lower symmetry."}, "notes": ["The calculation keeps the crystal's symmetry, so it could miss a gap that needs orbitals or charges to order, or atoms to pair."], "structure": {"cell": {"a": 3.679, "b": 12.037, "c": 18.433}, "sites": [["Sc", "4a", 0, 0, 0], ["Sc", "4c", 0, 0.1661, 0.25], ["Sc", "8f", 0, 0.2726, 0.5921], ["Sc", "8f", 0, 0.4494, 0.1648], ["As", "4c", 0, 0.8287, 0.25], ["S", "8f", 0, 0.0862, 0.1258], ["S", "8f", 0, 0.3595, 0.0398]], "relaxed_in": "r²SCAN", "starting_structure": "a calculated one from the Alexandria database"}, "values": {"band_gap_eV": 0.0}, "ground_state": {"method": "r²SCAN", "program": "dft", "energy_above_hull_meV_per_atom": 13, "band_gap_eV": 0.0, "magnetic_order": "none"}, "run_times": {"this_property": ["HSE06 single point with band energies (22 atoms, 54 k-points, bands at 13 k-points): 8.3 min on 32 vCPUs (AMD EPYC)."]}}